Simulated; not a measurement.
{"formula": "V5O9", "space_group": "P-1", "property": "magnetic ground state among collinear orders", "method": {"name": "r²SCAN+U (U = 1 eV on V)", "program": "dft", "known_error": "On oxides and halides with a U in our tests, it told rightly whether a magnet has a net moment or is an antiferromagnet in 158 of 184, missed measured ordered moments by 0.3 μB on average, and gave an order to 10 of 11 that really have none."}, "notes": ["The moments are spins alone, and a site's is that within a sphere whose radius is about 0.4 of its atom's shortest bond.", "A label such as V1 counts that element's sites, in the structure's order.", "The polarisation is averaged over about 0.1 eV."], "caution": "Some of these results are doubtful; see the notes after them.", "structure": {"cell": {"a": 5.5, "b": 6.962, "c": 8.404, "alpha": 70.55, "beta": 74.75, "gamma": 71.83}, "sites": [["V", "1a", 0, 0, 0], ["V", "1c", 0, 0.5, 0], ["V", "2i", 0.2659, 0.1833, 0.5754], ["V", "2i", 0.2782, 0.6776, 0.5833], ["V", "2i", 0.3599, 0.6634, 0.1963], ["V", "2i", 0.3593, 0.145, 0.2124], ["O", "2i", 0.0282, 0.688, 0.756], ["O", "2i", 0.0636, 0.7021, 0.4194], ["O", "2i", 0.0907, 0.696, 0.0788], ["O", "2i", 0.2526, 0.9631, 0.136], ["O", "2i", 0.2873, 0.996, 0.7943], ["O", "2i", 0.3113, 0.9643, 0.4647], ["O", "2i", 0.3719, 0.3498, 0.9772], ["O", "2i", 0.4086, 0.3488, 0.3269], ["O", "2i", 0.4189, 0.3678, 0.633]], "relaxed_in": "r²SCAN+U (U = 1 eV on V)", "starting_structure": "a measured one from the Crystallography Open Database"}, "values": {"magnetic_order": "ferromagnetic", "kind_of_order_is_decided_in_this_method": true, "net_moment_μB_per_formula_unit": 7.0, "magnetisation_T": 0.58, "site_moments_μB": {"V1": 1.24, "V2": 1.42, "V3": 0.87, "V4": 0.91, "V5": 1.07, "V6": 1.41, "O1": -0.11, "O2": -0.09, "O3": -0.07, "O4": -0.1, "O5": -0.07, "O7": -0.09}, "spin_polarisation_at_fermi_level_percent": 100, "whole_band_gap_of_the_insulating_spin_eV": 3.39, "list_of_orders": [{"order": "parallel spins", "energy_meV_per_magnetic_atom": 0}, {"order": "spins opposed in all of the V3–V4 pairs at 2.81 Å, none of the V1–V5 pairs at 2.89 Å, none of the V3–V6 pairs at 2.99 Å, none of the V2–V6 pairs at 3.01 Å, none of the V4–V5 pairs at 3.02 Å, none of the V2–V4 pairs at 3.41 Å, none of the V2–V5 pairs at 3.48 Å and none at 3.51 Å", "energy_meV_per_magnetic_atom": 9.9}, {"order": "spins opposed in none of the V3–V4 pairs at 2.81 Å, none of the V1–V5 pairs at 2.89 Å, all of the V3–V6 pairs at 2.99 Å, none of the V2–V6 pairs at 3.01 Å, none of the V4–V5 pairs at 3.02 Å, none of the V2–V4 pairs at 3.41 Å, none of the V2–V5 pairs at 3.48 Å and none at 3.51 Å", "energy_meV_per_magnetic_atom": 23}]}, "ground_state": {"method": "r²SCAN+U", "program": "dft", "energy_above_hull_meV_per_atom": 1}, "notes_on_the_results": {"notes": ["By their coarse meshes of k-points, the list's energies can be several meV off.", "This is the lowest state found from 47 collinear starts. The list's distances and energies, per V, are from rougher runs with fewer k-points, on the structure relaxed from parallel spins. The list leaves out further states, from +23 up.", "The electrons with a U may settle in several states, and this is the lowest that a search found in this cell.", "It is a half-metal, with its gap in the minority spin.", "The crystal comes out as a metal with its U, which suits insulators: a U favours moments, and an order of charges or orbitals that would open a gap can be missed."]}}